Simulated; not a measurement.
{"formula": "Y4C5", "space_group": "Pbam", "property": "surface energy and work function", "of": {"face": "(1 0 0)", "termination": "Y, with C at 0.69 Å beneath it as cut"}, "method": {"name": "r²SCAN on a slab", "program": "dft", "known_error": "In our r²SCAN tests, work functions were 0.2 eV too low on average and up to 0.7 (37 faces of 16 crystals), and five elements' mean surface energies within 21% of measurement; compounds' are untested."}, "notes": ["The surface stress is rough: in our test on one face of a metal, it went from 0.8 to 1.9 N/m with the mesh and the thickness.", "The cut parts a slightly buckled plane of atoms, and a face that ends in the whole plane can have very different values.", "The cut breaks 27.3 Y–C (2.59 to 2.71 Å) and 9.1 Y–Y (3.53 to 3.54 Å) bonds per nm², for the two new faces together.", "The slab is bare and stoichiometric. A learned potential (PET-OMat) chose its cut and starting positions, from which r²SCAN relaxed it. A reconstruction may have been missed, and no other thickness was tried."], "structure": {"cell": {"a": 6.592, "b": 11.964, "c": 3.673}, "sites": [["Y", "4g", 0.1067, 0.1957, 0], ["Y", "4h", 0.2434, 0.9574, 0.5], ["C", "2a", 0, 0, 0], ["C", "4h", 0.0991, 0.656, 0.5], ["C", "4h", 0.1388, 0.7645, 0.5]], "relaxed_in": "r²SCAN", "starting_structure": "a calculated one from the Materials Project", "slab": {"atoms": 36, "thickness_A": 13.2, "surface_cell": {"a": 3.67, "b": 11.96, "gamma": 90.0}}}, "values": {"surface_energy_J_per_m2": 1.39, "work_function_eV": 3.39, "tensile_surface_stress_averaged_over_directions_N_per_m": -0.2, "outer_atoms_move_out_from_slab_middle_A": {"Y": -0.03}}, "ground_state": {"method": "r²SCAN", "program": "dft", "energy_above_hull_meV_per_atom": 0, "magnetic_order": "none"}, "run_times": {"this_property": ["The learned potential PET-OMat, first guess at the structure, which DFT may not use (18 atoms): 12 s on 4 vCPUs (AMD EPYC).", "The learned potential PET-OMat, screening and relaxations of candidate slabs, 4 runs: from 84 s (at most 112 atoms, 1 face) to 9.5 min (at most 112 atoms, 14 faces) on 16 vCPUs (AMD EPYC), summing to 22 min.", "r²SCAN relaxation in a fixed cell, 4 runs (cell with vacuum): from 84 s (18 atoms, 60 k-points, 8 steps) to 5.8 min (36 atoms, 30 k-points, 13 steps) on 16 vCPUs (AMD EPYC), summing to 14 min.", "r²SCAN single point, 8 runs: from 12 s (18 atoms, 750 k-points) to 65 s (36 atoms, 75 k-points, cell with vacuum) on 16 vCPUs (AMD EPYC), summing to 3.8 min.", "Together these used 10 vCPU-hours.", "These runs were for 4 cuts of its faces together."]}}